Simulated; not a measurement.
{"series": "Loss of X from Hf(OiPr)X3 as a radical, in the gas", "what_changes": "the ligand X", "about": "These values are gathered from the members' own records, and the series may have further members that aren't given here. A pair of members is compared in the methods that have both. The methods disagree on it if two put it in opposite orders, each by more than any stated margin, and it's otherwise too close to tell if one is within that margin. Signs are counted likewise. A percentage is null where the mean size is within the margin. Agreement between methods doesn't show that they're right.", "quantities": [{"quantity": "the reaction's enthalpy at 298 K, in kJ/mol", "methods_and_checks": ["Single points, in Gaussian bases, on PBE0-D3(BJ) structures, with shared vibrational and spin–orbit terms. CCSD(T) is in a triple-zeta basis, with MP2's correction to quadruple zeta. A member may never have been made. The check that follows covers only the members that are marked as within it. On 30 measured transition metals' bond enthalpies (nearly all to F, Cl or methyl, and none of them to Zr or Hf), ωB97M-V is off by a mean of 18 kJ/mol (4.8%), and passes the marks that were set beforehand."], "members": [{"member": "HfCl3(OiPr) (X = Cl)", "ωB97M-V": 512.6, "PBE0-D3(BJ)": 506.6, "r²SCAN-D4": 511.0, "ωB97M(2)": 510.0, "CCSD(T)": 509.3}, {"member": "Hf(NMe2)3(OiPr) (X = NMe2, dimethylamido)", "ωB97M-V": 391.0, "PBE0-D3(BJ)": 371.8, "r²SCAN-D4": 362.5, "ωB97M(2)": 394.8, "CCSD(T)": 393.9}, {"member": "Hf(OMe)3(OiPr) (X = OMe, methoxo)", "ωB97M-V": 483.3, "PBE0-D3(BJ)": 462.8, "r²SCAN-D4": 459.3, "ωB97M(2)": 485.2, "CCSD(T)": 496.2}], "agreement": {"margin": 4.0, "all methods": {"on_each_member's_sign": {"agree": 3, "disagree": 0}, "on_each_pair's_order": {"agree": 3, "disagree": 0}}, "PBE0-D3(BJ) against ωB97M-V": {"on_each_member's_sign": {"agree": 3, "disagree": 0}, "on_each_pair's_order": {"agree": 3, "disagree": 0}, "mean_difference": -15.2, "mean_absolute_difference_as_percent_of_the_mean_size": 3.3, "mean_absolute_difference_in_changes_between_members_as_percent_of_their_mean_size": 11.9}, "r²SCAN-D4 against ωB97M-V": {"on_each_member's_sign": {"agree": 3, "disagree": 0}, "on_each_pair's_order": {"agree": 3, "disagree": 0}, "mean_difference": -18.0, "mean_absolute_difference_as_percent_of_the_mean_size": 3.9, "mean_absolute_difference_in_changes_between_members_as_percent_of_their_mean_size": 22.1}, "ωB97M(2) against ωB97M-V": {"on_each_member's_sign": {"agree": 3, "disagree": 0}, "on_each_pair's_order": {"agree": 3, "disagree": 0}, "mean_difference": 1.03, "mean_absolute_difference_as_percent_of_the_mean_size": 0.6, "mean_absolute_difference_in_changes_between_members_as_percent_of_their_mean_size": 5.3}, "CCSD(T) against ωB97M-V": {"on_each_member's_sign": {"agree": 3, "disagree": 0}, "on_each_pair's_order": {"agree": 3, "disagree": 0}, "mean_difference": 4.17, "mean_absolute_difference_as_percent_of_the_mean_size": 1.4, "mean_absolute_difference_in_changes_between_members_as_percent_of_their_mean_size": 13.3}}}, {"quantity": "the length of the bond that breaks, in Å", "methods_and_checks": ["Relaxed in PBE0-D3(BJ), in the DFT code. On 33 measured gas-phase bond lengths, PBE0-D3(BJ) is off by a mean of 0.009 Å (0.5%), and passes the marks that were set beforehand."], "members": [{"member": "HfCl3(OiPr) (X = Cl)", "PBE0-D3(BJ)": 2.328}, {"member": "Hf(NMe2)3(OiPr) (X = NMe2, dimethylamido)", "PBE0-D3(BJ)": 2.034}, {"member": "Hf(OMe)3(OiPr) (X = OMe, methoxo)", "PBE0-D3(BJ)": 1.916}]}]}